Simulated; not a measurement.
{"formula": "CaV0.5Sn0.5O3", "space_group": "Pnma", "property": "random alloy", "of": {"alloy": "CaV1-xSnxO3", "x": 0.5}, "method": {"name": "r²SCAN+U (U = 1 eV on V) on a special quasirandom cell of 80 atoms, at 0 K and without the entropy of mixing; the gap is HSE06's without spin–orbit coupling, from that cell's highest filled level to its lowest empty one", "program": "The DFT code, and icet 4.0 for the arrangement", "known_error": "In our tests on seven magnetic oxides of Ti or V, HSE06's gap was 0.9 to 2.2 eV wider than the measured one."}, "notes": ["The gap is that of one small arrangement, whose outermost levels may lie on a few atoms, so it can differ in a larger cell.", "HSE06 can hold up the moments of an open d shell, and open a false gap in a compound that is really a metal, or make a real gap far too wide.", "r²SCAN+U can choose the wrong magnetic order for an end member, or give one to a crystal that really has none.", "The distances are means over each shared site's 6 nearest atoms."], "caution": "Some of these results are doubtful; see the notes after them.", "structure": {"cell": {"a": 5.524, "b": 7.762, "c": 5.417}, "sites": [["Ca", "4c", 0.047, 0.25, 0.4898], [{"V": 0.5, "Sn": 0.5}, "4a", 0, 0, 0], ["O", "4c", 0.471, 0.25, 0.5894], ["O", "8d", 0.2104, 0.5463, 0.6985]], "relaxed_in": "r²SCAN+U", "starting_structure": "one between the relaxed CaVO3 and CaSnO3, both begun in the structure of CaVO3, which is a calculated one from the Materials Project"}, "values": {"band_gap_eV": 2.61, "mixing_energy_meV_per_atom": 23.1, "interaction_parameter_eV_per_shared_site": 0.463, "formation_energy_eV_per_atom": -2.743, "net_spin_moment_μB_per_atom": 0.0, "mean_sizes_of_spin_moments_in_atomic_spheres_μB": {"V": 0.78}, "density_g_per_cm3": 4.94, "volume_Å3_per_atom": 11.61, "volume_above_vegards_law_percent": 0.5, "mean_nearest_neighbour_distances_Å": {"V–O": 1.96, "Sn–O": 2.05}}, "ground_state": {"method": "r²SCAN+U", "program": "dft", "energy_above_hull_meV_per_atom": 25}, "notes_on_the_results": {"notes": ["The cell's spins were started in the antiferromagnetic order that was found for CaVO3, with its ions' orbitals filled as in the end members. No other start was tried, so a lower state may exist, and a real alloy's spins may be disordered. The mixing energy is taken from each end member's own lowest state, which for CaSnO3 has no moments.", "A U can give moments to a compound with one d electron that really has none, as it does the metal SrVO₃, and VO₂, whose ions really pair. An end member here has similarly small moments, so the alloy's values may share that doubt.", "The structure is the supercell's average, in CaVO3's symmetry, and the atoms lie up to 0.19 Å from its sites. A learned potential took the relaxation's first steps, and DFT finished it.", "The formation energy is relative to fcc Ca, grey Sn, V's fitted energy and O₂'s fitted energy."]}, "run_times": {"this_property": ["r²SCAN+U single point, 5 runs (20 atoms): from 13 s (150 k-points, light settings) to 21 s (36 k-points, spin-polarised) on 4 vCPUs (AMD EPYC), summing to 77 s.", "r²SCAN+U single point, 23 runs (spin-polarised): from 10 s (20 atoms, 192 k-points, light settings) to 9.1 min (80 atoms, 48 k-points) on 16 vCPUs, summing to 19 min.", "r²SCAN+U search for the lowest filling of the orbitals, 2 runs (20 atoms, 18 k-points, spin-polarised, light settings): 15 s to 5.1 min each on 4 vCPUs (AMD EPYC).", "r²SCAN+U relaxation, 4 runs (spin-polarised): from 18 s (20 atoms, 96 k-points, 10 steps) to 25 min (80 atoms, 48 k-points, 8 steps) on 16 vCPUs (AMD EPYC), summing to 37 min.", "r²SCAN+U single point with band energies, 5 runs (spin-polarised): from 16 s (20 atoms, 200 k-points, bands at 10 k-points) to 14 min (80 atoms, 48 k-points, bands at 44 k-points) on 16 vCPUs (AMD EPYC), summing to 28 min.", "The learned potential PET-MAD, first guess at the structure, which DFT may not use (20 atoms): 13 s on 4 vCPUs (AMD EPYC).", "r²SCAN single point, 3 runs (20 atoms): from 16 s (75 k-points, spin-polarised) to 23 s (150 k-points) on 4 vCPUs (AMD EPYC), summing to 56 s.", "r²SCAN relaxation, 3 runs (20 atoms): from 10 s (24 k-points, 2 steps) to 17 s (36 k-points, 6 steps) on 4 vCPUs (AMD EPYC), summing to 41 s.", "r²SCAN single point with band energies (20 atoms, 150 k-points, bands at 71 k-points): 15 s on 16 vCPUs (AMD EPYC).", "r²SCAN single point with band energies (20 atoms, 150 k-points, bands at 8 k-points): 23 s on 4 vCPUs (AMD EPYC).", "The learned potential PET-OMat, relaxations of the shaken end members, with the choice of their supercell (80 atoms): 25 s on 4 vCPUs (Intel Xeon).", "icet and the learned potential PET-OMat, search for a special quasirandom structure, and its relaxation to start DFT from (80 atoms): 51 s on 4 vCPUs (AMD EPYC).", "r²SCAN+U relaxation, unconverged (80 atoms, 3×3×3 k-mesh, spin-polarised, 6 steps): 16 min on 16 vCPUs (AMD EPYC).", "HSE06 single point with band energies (80 atoms, 8 k-points, bands at 2 k-points, spin-polarised): 6.9 min on 32 vCPUs (AMD EPYC).", "Together these used 31 vCPU-hours.", "Its runs, timed or not, include those on its pure end members."]}}